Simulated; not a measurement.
{"material": "amorphous Al₀.₅Sn₀.₅O₁.₀₇N₀.₄₆ on GaN", "family": "amorphous insulators on GaN and silicon carbide", "design": {"channel": "GaN", "host": "Al", "guest": "Sn", "share": 0.5, "nitrogen": 0.3}, "what": "one periodic stack of amorphous Al₀.₅Sn₀.₅O₁.₀₇N₀.₄₆ and GaN(0001), with two interfaces", "formula": "Al25Ga120Sn25H18N145O59", "method": "Quenched from the melt with the learned potential PET-MAD, and partly relaxed in r²SCAN with the channel's inner planes held. The barriers use this stack's line-up, HSE06 edges for the channel, and dielectric-dependent PBE0 edges for the vibrating glass. The channel is two mirrored halves, whose backs are capped with hydrogen and face each other across a gap.", "check_against_measurements": {"summary": "Barriers for holes were compared with 18 photoemission values from three groups, mostly of simple oxides on GaN. A change of insulator within one group's values was 0.63 eV off, against 1.03 eV for predicting no change, but among the metal oxides alone it was hardly better than predicting no change. Barriers for electrons failed the same check (1.6 eV off, no better than no change), and oxynitrides, the interface's own dipole and the other properties are unchecked.", "properties": {"barrier for holes": {"bar": "missed, with an error in a change of 0.63 eV, where 0.5 was allowed and predicting no change gives 1.03", "least_change_taken_as_resolved": "0.65 eV"}}, "failed": {"barrier for electrons": "an error in a change of 1.63 eV, against a bar of 0.50 and 1.60 for predicting no change"}}, "caveats": ["By our own rule, a cell is partly crystallised if its cations' strongest Bragg peak is over half a perfect crystal's. Glassy ones have 0.15 to 0.4 of it, and some lie between.", "The hybrid's gaps of these glasses can miss those of real films by about 2 eV either way. Silica's is 9.9 eV against a measured 8.9 (Afanas'ev and Stesmans, 2000), and MgO's barriers on GaN are 2.3 eV for holes and 0.1 for electrons, against a measured 1.2 and 2.8 (Supardan and colleagues, 2019)."], "caution": "Some of these results are doubtful; see the notes after them.", "against_photoemission": "This very pair wasn't compared. In the check's Al₂O₃ on GaN, the insulator's conduction edge over the channel's valence edge is 0.13 eV above the median of 3 series of measurements (whose values span 0.8 eV), and the barrier for holes is within 0.1 eV of the median of 2 series of measurements (whose values span 0.8 eV). In the check's Al₀.₆₄Ti₀.₃₆O₁.₆₈ on GaN, the insulator's conduction edge over the channel's valence edge is 1.55 eV above one group's measured value, and the barrier for holes is 0.66 eV above one group's measured value. Nitrogen moves the valence edge, and this design may miss by another amount.", "quench_ps": 13.8, "partly_crystallised": false, "strongest_bragg_peak_of_the_cations": 0.198, "barriers_ev": {"electrons": 0.084, "holes": -0.593}, "r2scan_gap_at_one_k_point_ev": 1.434, "largest_force_left_ev_angstrom": 0.074, "structure_from_learned_potential": {"lattice_angstrom": [[9.567, 5.524, 0.0], [-9.567, 5.524, 0.0], [0.0, 0.0, 48.38]], "sites_fractional": [["Ga", 0.9998, 0.5015, 0.5771], ["Ga", 0.1657, 0.8344, 0.58], ["Ga", 0.0019, 0.0, 0.5845], ["Ga", 0.1729, 0.3365, 0.5794], ["Ga", 0.3405, 0.6737, 0.5794], ["Ga", 0.3376, 0.1632, 0.5823], ["Ga", 0.502, 0.5002, 0.5825], ["Ga", 0.672, 0.833, 0.58], ["Ga", 0.5071, 0.9998, 0.5776], ["Ga", 0.6701, 0.3335, 0.5792], ["Ga", 0.831, 0.6645, 0.5754], ["Ga", 0.8343, 0.1693, 0.5797], ["N", 0.1698, 0.6689, 0.5666], ["N", 0.3364, 0.999, 0.567], ["N", 0.1712, 0.1658, 0.5689], ["N", 0.3374, 0.5035, 0.5675], ["N", 0.5076, 0.835, 0.5653], ["N", 0.5, 0.3312, 0.568], ["N", 0.6626, 0.664, 0.5658], ["N", 0.8397, 0.0036, 0.5681], ["N", 0.6713, 0.169, 0.5653], ["N", 0.8311, 0.4974, 0.5642], ["N", 0.0004, 0.8369, 0.5667], ["N", 0.0051, 0.3344, 0.5667], ["Ga", 0.1676, 0.6676, 0.5262], ["Ga", 0.3336, 0.0003, 0.5265], ["Ga", 0.1671, 0.1655, 0.5274], ["Ga", 0.3344, 0.5007, 0.5267], ["Ga", 0.5013, 0.8334, 0.5257], ["Ga", 0.4996, 0.333, 0.5271], ["Ga", 0.6647, 0.666, 0.5259], ["Ga", 0.8348, 0.0003, 0.5271], ["Ga", 0.6677, 0.1673, 0.5256], ["Ga", 0.8324, 0.4989, 0.5249], ["Ga", 0.0009, 0.8353, 0.5263], ["Ga", 0.0007, 0.333, 0.5261], ["N", 0.0, 0.5, 0.513], ["N", 0.1667, 0.8333, 0.513], ["N", 0.0, 0.0, 0.513], ["N", 0.1667, 0.3333, 0.513], ["N", 0.3333, 0.6667, 0.513], ["N", 0.3333, 0.1667, 0.513], ["N", 0.5, 0.5, 0.513], ["N", 0.6667, 0.8333, 0.513], ["N", 0.5, 0.0, 0.513], ["N", 0.6667, 0.3333, 0.513], ["N", 0.8333, 0.6667, 0.513], ["N", 0.8333, 0.1667, 0.513], ["Ga", 0.0, 0.5, 0.4726], ["Ga", 0.1667, 0.8333, 0.4726], ["Ga", 0.0, 0.0, 0.4726], ["Ga", 0.1667, 0.3333, 0.4726], ["Ga", 0.3333, 0.6667, 0.4726], ["Ga", 0.3333, 0.1667, 0.4726], ["Ga", 0.5, 0.5, 0.4726], ["Ga", 0.6667, 0.8333, 0.4726], ["Ga", 0.5, 0.0, 0.4726], ["Ga", 0.6667, 0.3333, 0.4726], ["Ga", 0.8333, 0.6667, 0.4726], ["Ga", 0.8333, 0.1667, 0.4726], ["N", 0.1667, 0.6667, 0.4593], ["N", 0.3333, 1.0, 0.4593], ["N", 0.1667, 0.1667, 0.4593], ["N", 0.3333, 0.5, 0.4593], ["N", 0.5, 0.8333, 0.4593], ["N", 0.5, 0.3333, 0.4593], ["N", 0.6667, 0.6667, 0.4593], ["N", 0.8333, 1.0, 0.4593], ["N", 0.6667, 0.1667, 0.4593], ["N", 0.8333, 0.5, 0.4593], ["N", 0.0, 0.8333, 0.4593], ["N", 1.0, 0.3333, 0.4593], ["Ga", 0.1667, 0.6667, 0.4189], ["Ga", 0.3333, 1.0, 0.4189], ["Ga", 0.1667, 0.1667, 0.4189], ["Ga", 0.3333, 0.5, 0.4189], ["Ga", 0.5, 0.8333, 0.4189], ["Ga", 0.5, 0.3333, 0.4189], ["Ga", 0.6667, 0.6667, 0.4189], ["Ga", 0.8333, 1.0, 0.4189], ["Ga", 0.6667, 0.1667, 0.4189], ["Ga", 0.8333, 0.5, 0.4189], ["Ga", 0.0, 0.8333, 0.4189], ["Ga", 1.0, 0.3333, 0.4189], ["N", 0.0, 0.5, 0.4057], ["N", 0.1667, 0.8333, 0.4057], ["N", 0.0, 0.0, 0.4057], ["N", 0.1667, 0.3333, 0.4057], ["N", 0.3333, 0.6667, 0.4057], ["N", 0.3333, 0.1667, 0.4057], ["N", 0.5, 0.5, 0.4057], ["N", 0.6667, 0.8333, 0.4057], ["N", 0.5, 0.0, 0.4057], ["N", 0.6667, 0.3333, 0.4057], ["N", 0.8333, 0.6667, 0.4057], ["N", 0.8333, 0.1667, 0.4057], ["Ga", 0.0, 0.5, 0.3652], ["Ga", 0.1667, 0.8333, 0.3652], ["Ga", 0.0, 0.0, 0.3652], ["Ga", 0.1667, 0.3333, 0.3652], ["Ga", 0.3333, 0.6667, 0.3652], ["Ga", 0.3333, 0.1667, 0.3652], ["Ga", 0.5, 0.5, 0.3652], ["Ga", 0.6667, 0.8333, 0.3652], ["Ga", 0.5, 0.0, 0.3652], ["Ga", 0.6667, 0.3333, 0.3652], ["Ga", 0.8333, 0.6667, 0.3652], ["Ga", 0.8333, 0.1667, 0.3652], ["N", 0.1667, 0.6667, 0.352], ["N", 0.3333, 1.0, 0.352], ["N", 0.1667, 0.1667, 0.352], ["N", 0.3333, 0.5, 0.352], ["N", 0.5, 0.8333, 0.352], ["N", 0.5, 0.3333, 0.352], ["N", 0.6667, 0.6667, 0.352], ["N", 0.8333, 1.0, 0.352], ["N", 0.6667, 0.1667, 0.352], ["N", 0.8333, 0.5, 0.352], ["N", 0.0, 0.8333, 0.352], ["N", 1.0, 0.3333, 0.352], ["H", 0.3333, 1.0, 0.3309], ["H", 0.1667, 0.1667, 0.3309], ["H", 0.3333, 0.5, 0.3309], ["H", 0.5, 0.8333, 0.3309], ["H", 0.6667, 0.6667, 0.3309], ["H", 0.6667, 0.1667, 0.3309], ["H", 0.8333, 0.5, 0.3309], ["H", 0.0, 0.8333, 0.3309], ["H", 1.0, 0.3333, 0.3309], ["Ga", 0.003, 0.5009, 0.0028], ["Ga", 0.1702, 0.8332, 0.0002], ["Ga", 0.0051, 0.0001, 0.9985], ["Ga", 0.1718, 0.3355, 0.0018], ["Ga", 0.3391, 0.6697, 0.9995], ["Ga", 0.3353, 0.1641, 0.9985], ["Ga", 0.497, 0.4987, 0.9992], ["Ga", 0.6692, 0.8318, 0.9982], ["Ga", 0.5038, 0.0018, 0.0025], ["Ga", 0.6693, 0.3333, 0.0011], ["Ga", 0.8309, 0.6598, 0.0002], ["Ga", 0.8402, 0.1662, 0.0015], ["N", 0.1727, 0.6693, 0.0138], ["N", 0.3348, 0.9991, 0.0139], ["N", 0.1691, 0.1654, 0.0132], ["N", 0.3356, 0.5024, 0.0139], ["N", 0.5056, 0.8339, 0.0133], ["N", 0.5003, 0.3331, 0.0122], ["N", 0.666, 0.665, 0.0127], ["N", 0.8365, 0.9937, 0.0129], ["N", 0.6717, 0.1683, 0.0143], ["N", 0.834, 0.4986, 0.0149], ["N", 0.9997, 0.8307, 0.0117], ["N", 0.0059, 0.336, 0.0147], ["Ga", 0.1683, 0.6676, 0.0538], ["Ga", 0.3333, 0.0002, 0.0538], ["Ga", 0.1669, 0.166, 0.0534], ["Ga", 0.3339, 0.5007, 0.0538], ["Ga", 0.5011, 0.8329, 0.0535], ["Ga", 0.4997, 0.3334, 0.053], ["Ga", 0.6663, 0.6667, 0.0531], ["Ga", 0.8335, 0.9982, 0.0533], ["Ga", 0.6677, 0.1673, 0.0541], ["Ga", 0.8331, 0.4999, 0.0544], ["Ga", 0.9998, 0.8332, 0.053], ["Ga", 0.0008, 0.3337, 0.0544], ["N", 0.0, 0.5, 0.0669], ["N", 0.1667, 0.8333, 0.0669], ["N", 0.0, 0.0, 0.0669], ["N", 0.1667, 0.3333, 0.0669], ["N", 0.3333, 0.6667, 0.0669], ["N", 0.3333, 0.1667, 0.0669], ["N", 0.5, 0.5, 0.0669], ["N", 0.6667, 0.8333, 0.0669], ["N", 0.5, 0.0, 0.0669], ["N", 0.6667, 0.3333, 0.0669], ["N", 0.8333, 0.6667, 0.0669], ["N", 0.8333, 0.1667, 0.0669], ["Ga", 0.0, 0.5, 0.1074], ["Ga", 0.1667, 0.8333, 0.1074], ["Ga", 0.0, 0.0, 0.1074], ["Ga", 0.1667, 0.3333, 0.1074], ["Ga", 0.3333, 0.6667, 0.1074], ["Ga", 0.3333, 0.1667, 0.1074], ["Ga", 0.5, 0.5, 0.1074], ["Ga", 0.6667, 0.8333, 0.1074], ["Ga", 0.5, 0.0, 0.1074], ["Ga", 0.6667, 0.3333, 0.1074], ["Ga", 0.8333, 0.6667, 0.1074], ["Ga", 0.8333, 0.1667, 0.1074], ["N", 0.1667, 0.6667, 0.1206], ["N", 0.3333, 1.0, 0.1206], ["N", 0.1667, 0.1667, 0.1206], ["N", 0.3333, 0.5, 0.1206], ["N", 0.5, 0.8333, 0.1206], ["N", 0.5, 0.3333, 0.1206], ["N", 0.6667, 0.6667, 0.1206], ["N", 0.8333, 1.0, 0.1206], ["N", 0.6667, 0.1667, 0.1206], ["N", 0.8333, 0.5, 0.1206], ["N", 0.0, 0.8333, 0.1206], ["N", 1.0, 0.3333, 0.1206], ["Ga", 0.1667, 0.6667, 0.161], ["Ga", 0.3333, 1.0, 0.161], ["Ga", 0.1667, 0.1667, 0.161], ["Ga", 0.3333, 0.5, 0.161], ["Ga", 0.5, 0.8333, 0.161], ["Ga", 0.5, 0.3333, 0.161], ["Ga", 0.6667, 0.6667, 0.161], ["Ga", 0.8333, 1.0, 0.161], ["Ga", 0.6667, 0.1667, 0.161], ["Ga", 0.8333, 0.5, 0.161], ["Ga", 0.0, 0.8333, 0.161], ["Ga", 1.0, 0.3333, 0.161], ["N", 0.0, 0.5, 0.1743], ["N", 0.1667, 0.8333, 0.1743], ["N", 0.0, 0.0, 0.1743], ["N", 0.1667, 0.3333, 0.1743], ["N", 0.3333, 0.6667, 0.1743], ["N", 0.3333, 0.1667, 0.1743], ["N", 0.5, 0.5, 0.1743], ["N", 0.6667, 0.8333, 0.1743], ["N", 0.5, 0.0, 0.1743], ["N", 0.6667, 0.3333, 0.1743], ["N", 0.8333, 0.6667, 0.1743], ["N", 0.8333, 0.1667, 0.1743], ["Ga", 0.0, 0.5, 0.2147], ["Ga", 0.1667, 0.8333, 0.2147], ["Ga", 0.0, 0.0, 0.2147], ["Ga", 0.1667, 0.3333, 0.2147], ["Ga", 0.3333, 0.6667, 0.2147], ["Ga", 0.3333, 0.1667, 0.2147], ["Ga", 0.5, 0.5, 0.2147], ["Ga", 0.6667, 0.8333, 0.2147], ["Ga", 0.5, 0.0, 0.2147], ["Ga", 0.6667, 0.3333, 0.2147], ["Ga", 0.8333, 0.6667, 0.2147], ["Ga", 0.8333, 0.1667, 0.2147], ["N", 0.1667, 0.6667, 0.228], ["N", 0.3333, 1.0, 0.228], ["N", 0.1667, 0.1667, 0.228], ["N", 0.3333, 0.5, 0.228], ["N", 0.5, 0.8333, 0.228], ["N", 0.5, 0.3333, 0.228], ["N", 0.6667, 0.6667, 0.228], ["N", 0.8333, 1.0, 0.228], ["N", 0.6667, 0.1667, 0.228], ["N", 0.8333, 0.5, 0.228], ["N", 0.0, 0.8333, 0.228], ["N", 1.0, 0.3333, 0.228], ["H", 0.3333, 1.0, 0.249], ["H", 0.1667, 0.1667, 0.249], ["H", 0.3333, 0.5, 0.249], ["H", 0.5, 0.8333, 0.249], ["H", 0.6667, 0.6667, 0.249], ["H", 0.6667, 0.1667, 0.249], ["H", 0.8333, 0.5, 0.249], ["H", 0.0, 0.8333, 0.249], ["H", 1.0, 0.3333, 0.249], ["Sn", 0.567, 0.0047, 0.6891], ["Sn", 0.0665, 0.2845, 0.8454], ["Al", 0.2512, 0.8473, 0.8853], ["O", 0.8146, 0.1321, 0.7849], ["N", 0.9651, 0.1056, 0.6761], ["O", 0.9842, 0.3719, 0.6577], ["O", 0.8141, 0.495, 0.6569], ["O", 0.5814, 0.158, 0.77], ["O", 0.8471, 0.7441, 0.6615], ["O", 0.958, 0.6236, 0.9203], ["N", 0.8519, 0.53, 0.8557], ["N", 0.5898, 0.5191, 0.6835], ["N", 0.8476, 0.4054, 0.7943], ["Al", 0.5864, 0.2138, 0.7358], ["Al", 0.4186, 0.5183, 0.6908], ["Al", 0.6662, 0.7872, 0.8556], ["Sn", 0.4709, 0.7817, 0.7898], ["N", 0.9712, 0.944, 0.8011], ["O", 0.1763, 0.8843, 0.7347], ["O", 0.1156, 0.3982, 0.7563], ["Sn", 0.911, 0.7204, 0.8278], ["N", 0.4068, 0.0065, 0.8734], ["Sn", 0.8874, 0.7719, 0.7696], ["Sn", 0.1568, 0.6697, 0.9399], ["Sn", 0.4978, 0.8513, 0.9396], ["O", 0.6961, 0.3366, 0.963], ["O", 0.6423, 0.9142, 0.8712], ["O", 0.6715, 0.8357, 0.6181], ["Al", 0.2356, 0.8459, 0.7013], ["O", 0.1896, 0.9312, 0.6737], ["O", 0.0401, 0.0334, 0.9587], ["O", 0.1841, 0.337, 0.9629], ["O", 0.2758, 0.1056, 0.831], ["O", 0.6664, 0.3054, 0.6179], ["Al", 0.5169, 0.4987, 0.8891], ["Sn", 0.8335, 0.9179, 0.6543], ["Sn", 0.9756, 0.67, 0.6371], ["O", 0.1857, 0.3447, 0.6194], ["O", 0.229, 0.293, 0.8644], ["O", 0.3971, 0.9179, 0.8027], ["O", 0.8432, 0.3562, 0.9221], ["Al", 0.2108, 0.2839, 0.9002], ["N", 0.338, 0.6719, 0.9598], ["O", 0.4801, 0.518, 0.961], ["N", 0.7501, 0.6136, 0.7996], ["O", 0.8491, 0.2065, 0.6181], ["Sn", 0.1973, 0.4586, 0.7921], ["O", 0.4097, 0.5775, 0.7227], ["N", 0.4915, 0.4845, 0.6215], ["O", 0.1281, 0.646, 0.6551], ["O", 0.3604, 0.4487, 0.9105], ["Al", 0.181, 0.9936, 0.6397], ["Sn", 0.7868, 0.5778, 0.7057], ["O", 0.6772, 0.1255, 0.7252], ["N", 0.6388, 0.814, 0.8182], ["N", 0.27, 0.6837, 0.7703], ["N", 0.0192, 0.0214, 0.6251], ["O", 0.1453, 0.2567, 0.8079], ["O", 0.531, 0.0123, 0.9647], ["N", 0.8547, 0.4215, 0.772], ["O", 0.696, 0.2131, 0.8673], ["N", 0.025, 0.7244, 0.7936], ["Sn", 0.2345, 0.5693, 0.7335], ["O", 0.5681, 0.2868, 0.8245], ["O", 0.3702, 0.7257, 0.6163], ["N", 0.8452, 0.7956, 0.8609], ["O", 0.6062, 0.8913, 0.7616], ["O", 0.9593, 0.5029, 0.6136], ["Sn", 0.3604, 0.1593, 0.8689], ["Sn", 0.8535, 0.6615, 0.89], ["Sn", 0.2142, 0.8354, 0.7763], ["Sn", 0.7131, 0.1791, 0.9445], ["O", 0.4151, 0.1728, 0.7245], ["O", 0.3153, 0.5441, 0.6641], ["Al", 0.8417, 0.3624, 0.6356], ["Sn", 0.0072, 0.2127, 0.6399], ["Sn", 0.4905, 0.2896, 0.6881], ["O", 0.4096, 0.8745, 0.6583], ["O", 0.8151, 0.6531, 0.6131], ["N", 0.2696, 0.063, 0.7786], ["Al", 0.6783, 0.3482, 0.8543], ["O", 0.1359, 0.8858, 0.905], ["N", 0.4041, 0.5694, 0.7976], ["O", 0.3209, 0.7958, 0.9139], ["O", 0.1414, 0.7093, 0.8636], ["O", 0.5378, 0.0131, 0.6156], ["O", 0.1677, 0.6527, 0.7044], ["Al", 0.6824, 0.0703, 0.7602], ["N", 0.0291, 0.2164, 0.9122], ["O", 0.269, 0.1635, 0.9059], ["Al", 0.3104, 0.4949, 0.944], ["Sn", 0.6682, 0.562, 0.6434], ["N", 0.8656, 0.167, 0.964], ["Al", 0.3329, 0.4219, 0.6419], ["Al", 0.2503, 0.0696, 0.7405], ["O", 0.342, 0.1482, 0.9614], ["Al", 0.5882, 0.0433, 0.8784], ["N", 0.6426, 0.0241, 0.9155], ["Al", 0.0244, 0.1862, 0.9497], ["Al", 0.135, 0.5164, 0.6758], ["Al", 0.2702, 0.7758, 0.6371], ["Al", 0.8418, 0.4931, 0.9458], ["O", 0.1718, 0.8391, 0.9614], ["O", 0.6578, 0.3732, 0.7185], ["N", 0.1554, 0.8358, 0.6194], ["N", 0.3212, 0.319, 0.6772], ["O", 0.9959, 0.5375, 0.9661], ["Sn", 0.1964, 0.0102, 0.9375], ["O", 0.6534, 0.8007, 0.9584], ["O", 0.5316, 0.3536, 0.8751], ["Sn", 0.8269, 0.9926, 0.9004], ["N", 0.5619, 0.1737, 0.669], ["Sn", 0.8249, 0.9985, 0.8094], ["Sn", 0.1308, 0.2234, 0.7], ["Sn", 0.5731, 0.5876, 0.8144], ["Al", 0.5198, 0.1473, 0.6324], ["Al", 0.6505, 0.6385, 0.9469], ["N", 0.6703, 0.608, 0.9106], ["O", 0.1433, 0.1364, 0.7333], ["O", 0.1525, 0.4971, 0.9246], ["Al", 0.1555, 0.0954, 0.8038], ["O", 0.0919, 0.4632, 0.8258], ["N", 0.653, 0.9093, 0.6667], ["Al", 0.5392, 0.8651, 0.6348], ["O", 0.0208, 0.3987, 0.8734], ["O", 0.4064, 0.9138, 0.7136], ["O", 0.5429, 0.601, 0.8579], ["O", 0.3482, 0.1279, 0.6224], ["O", 0.1315, 0.4048, 0.7035], ["Sn", 0.4463, 0.1227, 0.8026], ["Al", 0.0306, 0.5391, 0.8537], ["O", 0.7828, 0.6126, 0.9629], ["O", 0.8975, 0.1015, 0.8463], ["Al", 0.9978, 0.3664, 0.9089]]}, "structure_after_r2scan": {"lattice_angstrom": [[9.567, 5.524, 0.0], [-9.567, 5.524, 0.0], [0.0, 0.0, 48.38]], "sites_fractional": [["Ga", 0.997, 0.5017, 0.5773], ["Ga", 0.1623, 0.8341, 0.5798], ["Ga", 0.9987, 0.0001, 0.5844], ["Ga", 0.1704, 0.3366, 0.5794], ["Ga", 0.3378, 0.6742, 0.5793], ["Ga", 0.3342, 0.1628, 0.5822], ["Ga", 0.4991, 0.5001, 0.5827], ["Ga", 0.6693, 0.8338, 0.5801], ["Ga", 0.5047, 0.0006, 0.5776], ["Ga", 0.6671, 0.3331, 0.5792], ["Ga", 0.8279, 0.6642, 0.5757], ["Ga", 0.8317, 0.1695, 0.5794], ["N", 0.1671, 0.6689, 0.5665], ["N", 0.3337, 0.999, 0.5669], ["N", 0.1687, 0.1661, 0.5688], ["N", 0.335, 0.5038, 0.5676], ["N", 0.5053, 0.8356, 0.5653], ["N", 0.4973, 0.3312, 0.5681], ["N", 0.6601, 0.6647, 0.5661], ["N", 0.8369, 0.0038, 0.5679], ["N", 0.669, 0.1695, 0.5652], ["N", 0.8283, 0.4974, 0.5642], ["N", 0.997, 0.8364, 0.5666], ["N", 0.003, 0.3351, 0.5667], ["Ga", 0.1672, 0.6675, 0.5262], ["Ga", 0.3333, 0.0003, 0.5265], ["Ga", 0.1668, 0.1655, 0.5274], ["Ga", 0.3343, 0.5008, 0.5268], ["Ga", 0.5012, 0.8337, 0.5257], ["Ga", 0.4993, 0.333, 0.5272], ["Ga", 0.6644, 0.6661, 0.5261], ["Ga", 0.8345, 0.0003, 0.5271], ["Ga", 0.6674, 0.1675, 0.5256], ["Ga", 0.832, 0.499, 0.525], ["Ga", 0.0002, 0.835, 0.5264], ["Ga", 0.0005, 0.3332, 0.5262], ["N", 0.0, 0.5, 0.513], ["N", 0.1667, 0.8333, 0.513], ["N", 0.0, 0.0, 0.513], ["N", 0.1667, 0.3333, 0.513], ["N", 0.3333, 0.6667, 0.513], ["N", 0.3333, 0.1667, 0.513], ["N", 0.5, 0.5, 0.513], ["N", 0.6667, 0.8333, 0.513], ["N", 0.5, 0.0, 0.513], ["N", 0.6667, 0.3333, 0.513], ["N", 0.8333, 0.6667, 0.513], ["N", 0.8333, 0.1667, 0.513], ["Ga", 0.0, 0.5, 0.4726], ["Ga", 0.1667, 0.8333, 0.4726], ["Ga", 0.0, 0.0, 0.4726], ["Ga", 0.1667, 0.3333, 0.4726], ["Ga", 0.3333, 0.6667, 0.4726], ["Ga", 0.3333, 0.1667, 0.4726], ["Ga", 0.5, 0.5, 0.4726], ["Ga", 0.6667, 0.8333, 0.4726], ["Ga", 0.5, 0.0, 0.4726], ["Ga", 0.6667, 0.3333, 0.4726], ["Ga", 0.8333, 0.6667, 0.4726], ["Ga", 0.8333, 0.1667, 0.4726], ["N", 0.1667, 0.6667, 0.4593], ["N", 0.3333, 1.0, 0.4593], ["N", 0.1667, 0.1667, 0.4593], ["N", 0.3333, 0.5, 0.4593], ["N", 0.5, 0.8333, 0.4593], ["N", 0.5, 0.3333, 0.4593], ["N", 0.6667, 0.6667, 0.4593], ["N", 0.8333, 1.0, 0.4593], ["N", 0.6667, 0.1667, 0.4593], ["N", 0.8333, 0.5, 0.4593], ["N", 0.0, 0.8333, 0.4593], ["N", 1.0, 0.3333, 0.4593], ["Ga", 0.1667, 0.6667, 0.4189], ["Ga", 0.3333, 1.0, 0.4189], ["Ga", 0.1667, 0.1667, 0.4189], ["Ga", 0.3333, 0.5, 0.4189], ["Ga", 0.5, 0.8333, 0.4189], ["Ga", 0.5, 0.3333, 0.4189], ["Ga", 0.6667, 0.6667, 0.4189], ["Ga", 0.8333, 1.0, 0.4189], ["Ga", 0.6667, 0.1667, 0.4189], ["Ga", 0.8333, 0.5, 0.4189], ["Ga", 0.0, 0.8333, 0.4189], ["Ga", 1.0, 0.3333, 0.4189], ["N", 0.0, 0.5, 0.4057], ["N", 0.1667, 0.8333, 0.4057], ["N", 0.0, 0.0, 0.4057], ["N", 0.1667, 0.3333, 0.4057], ["N", 0.3333, 0.6667, 0.4057], ["N", 0.3333, 0.1667, 0.4057], ["N", 0.5, 0.5, 0.4057], ["N", 0.6667, 0.8333, 0.4057], ["N", 0.5, 0.0, 0.4057], ["N", 0.6667, 0.3333, 0.4057], ["N", 0.8333, 0.6667, 0.4057], ["N", 0.8333, 0.1667, 0.4057], ["Ga", 0.0, 0.5, 0.3652], ["Ga", 0.1667, 0.8333, 0.3652], ["Ga", 0.0, 0.0, 0.3652], ["Ga", 0.1667, 0.3333, 0.3652], ["Ga", 0.3333, 0.6667, 0.3652], ["Ga", 0.3333, 0.1667, 0.3652], ["Ga", 0.5, 0.5, 0.3652], ["Ga", 0.6667, 0.8333, 0.3652], ["Ga", 0.5, 0.0, 0.3652], ["Ga", 0.6667, 0.3333, 0.3652], ["Ga", 0.8333, 0.6667, 0.3652], ["Ga", 0.8333, 0.1667, 0.3652], ["N", 0.1667, 0.6667, 0.352], ["N", 0.3333, 1.0, 0.352], ["N", 0.1667, 0.1667, 0.352], ["N", 0.3333, 0.5, 0.352], ["N", 0.5, 0.8333, 0.352], ["N", 0.5, 0.3333, 0.352], ["N", 0.6667, 0.6667, 0.352], ["N", 0.8333, 1.0, 0.352], ["N", 0.6667, 0.1667, 0.352], ["N", 0.8333, 0.5, 0.352], ["N", 0.0, 0.8333, 0.352], ["N", 1.0, 0.3333, 0.352], ["H", 0.3333, 1.0, 0.3309], ["H", 0.1667, 0.1667, 0.3309], ["H", 0.3333, 0.5, 0.3309], ["H", 0.5, 0.8333, 0.3309], ["H", 0.6667, 0.6667, 0.3309], ["H", 0.6667, 0.1667, 0.3309], ["H", 0.8333, 0.5, 0.3309], ["H", 0.0, 0.8333, 0.3309], ["H", 1.0, 0.3333, 0.3309], ["Ga", 0.9997, 0.5009, 0.0025], ["Ga", 0.1675, 0.833, 0.9999], ["Ga", 0.0025, 0.9999, 0.9985], ["Ga", 0.1686, 0.3346, 0.0016], ["Ga", 0.336, 0.6691, 0.9992], ["Ga", 0.3327, 0.1634, 0.998], ["Ga", 0.4936, 0.498, 0.9992], ["Ga", 0.6662, 0.8313, 0.9981], ["Ga", 0.5007, 0.001, 0.0025], ["Ga", 0.6665, 0.3329, 0.0012], ["Ga", 0.8277, 0.6593, 0.0002], ["Ga", 0.8363, 0.1655, 0.0013], ["N", 0.1699, 0.669, 0.0135], ["N", 0.3321, 0.9988, 0.0137], ["N", 0.1671, 0.1651, 0.013], ["N", 0.3325, 0.5018, 0.0138], ["N", 0.5029, 0.8332, 0.0132], ["N", 0.4974, 0.3325, 0.0121], ["N", 0.663, 0.6645, 0.0127], ["N", 0.8342, 0.9935, 0.0128], ["N", 0.6686, 0.1676, 0.0143], ["N", 0.8314, 0.4985, 0.0148], ["N", 0.9973, 0.8305, 0.0115], ["N", 0.0029, 0.3357, 0.0144], ["Ga", 0.168, 0.6676, 0.0537], ["Ga", 0.3329, 0.0002, 0.0537], ["Ga", 0.1668, 0.1661, 0.0533], ["Ga", 0.3334, 0.5006, 0.0538], ["Ga", 0.5008, 0.8328, 0.0535], ["Ga", 0.4991, 0.3332, 0.053], ["Ga", 0.6659, 0.6667, 0.0531], ["Ga", 0.8333, 0.9981, 0.0532], ["Ga", 0.6673, 0.1672, 0.0542], ["Ga", 0.8328, 0.4999, 0.0544], ["Ga", 0.9994, 0.8332, 0.0529], ["Ga", 0.0006, 0.3338, 0.0542], ["N", 0.0, 0.5, 0.0669], ["N", 0.1667, 0.8333, 0.0669], ["N", 0.0, 0.0, 0.0669], ["N", 0.1667, 0.3333, 0.0669], ["N", 0.3333, 0.6667, 0.0669], ["N", 0.3333, 0.1667, 0.0669], ["N", 0.5, 0.5, 0.0669], ["N", 0.6667, 0.8333, 0.0669], ["N", 0.5, 0.0, 0.0669], ["N", 0.6667, 0.3333, 0.0669], ["N", 0.8333, 0.6667, 0.0669], ["N", 0.8333, 0.1667, 0.0669], ["Ga", 0.0, 0.5, 0.1074], ["Ga", 0.1667, 0.8333, 0.1074], ["Ga", 0.0, 0.0, 0.1074], ["Ga", 0.1667, 0.3333, 0.1074], ["Ga", 0.3333, 0.6667, 0.1074], ["Ga", 0.3333, 0.1667, 0.1074], ["Ga", 0.5, 0.5, 0.1074], ["Ga", 0.6667, 0.8333, 0.1074], ["Ga", 0.5, 0.0, 0.1074], ["Ga", 0.6667, 0.3333, 0.1074], ["Ga", 0.8333, 0.6667, 0.1074], ["Ga", 0.8333, 0.1667, 0.1074], ["N", 0.1667, 0.6667, 0.1206], ["N", 0.3333, 1.0, 0.1206], ["N", 0.1667, 0.1667, 0.1206], ["N", 0.3333, 0.5, 0.1206], ["N", 0.5, 0.8333, 0.1206], ["N", 0.5, 0.3333, 0.1206], ["N", 0.6667, 0.6667, 0.1206], ["N", 0.8333, 1.0, 0.1206], ["N", 0.6667, 0.1667, 0.1206], ["N", 0.8333, 0.5, 0.1206], ["N", 0.0, 0.8333, 0.1206], ["N", 1.0, 0.3333, 0.1206], ["Ga", 0.1667, 0.6667, 0.161], ["Ga", 0.3333, 1.0, 0.161], ["Ga", 0.1667, 0.1667, 0.161], ["Ga", 0.3333, 0.5, 0.161], ["Ga", 0.5, 0.8333, 0.161], ["Ga", 0.5, 0.3333, 0.161], ["Ga", 0.6667, 0.6667, 0.161], ["Ga", 0.8333, 1.0, 0.161], ["Ga", 0.6667, 0.1667, 0.161], ["Ga", 0.8333, 0.5, 0.161], ["Ga", 0.0, 0.8333, 0.161], ["Ga", 1.0, 0.3333, 0.161], ["N", 0.0, 0.5, 0.1743], ["N", 0.1667, 0.8333, 0.1743], ["N", 0.0, 0.0, 0.1743], ["N", 0.1667, 0.3333, 0.1743], ["N", 0.3333, 0.6667, 0.1743], ["N", 0.3333, 0.1667, 0.1743], ["N", 0.5, 0.5, 0.1743], ["N", 0.6667, 0.8333, 0.1743], ["N", 0.5, 0.0, 0.1743], ["N", 0.6667, 0.3333, 0.1743], ["N", 0.8333, 0.6667, 0.1743], ["N", 0.8333, 0.1667, 0.1743], ["Ga", 0.0, 0.5, 0.2147], ["Ga", 0.1667, 0.8333, 0.2147], ["Ga", 0.0, 0.0, 0.2147], ["Ga", 0.1667, 0.3333, 0.2147], ["Ga", 0.3333, 0.6667, 0.2147], ["Ga", 0.3333, 0.1667, 0.2147], ["Ga", 0.5, 0.5, 0.2147], ["Ga", 0.6667, 0.8333, 0.2147], ["Ga", 0.5, 0.0, 0.2147], ["Ga", 0.6667, 0.3333, 0.2147], ["Ga", 0.8333, 0.6667, 0.2147], ["Ga", 0.8333, 0.1667, 0.2147], ["N", 0.1667, 0.6667, 0.228], ["N", 0.3333, 1.0, 0.228], ["N", 0.1667, 0.1667, 0.228], ["N", 0.3333, 0.5, 0.228], ["N", 0.5, 0.8333, 0.228], ["N", 0.5, 0.3333, 0.228], ["N", 0.6667, 0.6667, 0.228], ["N", 0.8333, 1.0, 0.228], ["N", 0.6667, 0.1667, 0.228], ["N", 0.8333, 0.5, 0.228], ["N", 0.0, 0.8333, 0.228], ["N", 1.0, 0.3333, 0.228], ["H", 0.3333, 1.0, 0.249], ["H", 0.1667, 0.1667, 0.249], ["H", 0.3333, 0.5, 0.249], ["H", 0.5, 0.8333, 0.249], ["H", 0.6667, 0.6667, 0.249], ["H", 0.6667, 0.1667, 0.249], ["H", 0.8333, 0.5, 0.249], ["H", 0.0, 0.8333, 0.249], ["H", 1.0, 0.3333, 0.249], ["Sn", 0.5511, 0.0008, 0.6895], ["Sn", 0.047, 0.2775, 0.8459], ["Al", 0.2389, 0.8418, 0.8846], ["O", 0.7838, 0.1159, 0.7866], ["N", 0.9543, 0.1043, 0.6757], ["O", 0.9782, 0.3719, 0.6571], ["O", 0.8068, 0.4931, 0.6566], ["O", 0.5523, 0.1457, 0.7716], ["O", 0.8361, 0.7441, 0.6615], ["O", 0.947, 0.6196, 0.9196], ["N", 0.8327, 0.5212, 0.8555], ["N", 0.5796, 0.5155, 0.6842], ["N", 0.8283, 0.3977, 0.7836], ["Al", 0.5593, 0.2023, 0.7373], ["Al", 0.4082, 0.5163, 0.6913], ["Al", 0.6452, 0.776, 0.8569], ["Sn", 0.44, 0.7699, 0.7922], ["N", 0.9418, 0.9277, 0.8019], ["O", 0.1556, 0.8741, 0.7345], ["O", 0.1121, 0.385, 0.7551], ["Sn", 0.883, 0.7072, 0.827], ["N", 0.393, 0.0007, 0.8723], ["Sn", 0.8516, 0.7593, 0.7691], ["Sn", 0.1494, 0.6695, 0.9393], ["Sn", 0.491, 0.8504, 0.9394], ["O", 0.6905, 0.3354, 0.9631], ["O", 0.6215, 0.904, 0.8717], ["O", 0.6668, 0.8403, 0.6182], ["Al", 0.2155, 0.838, 0.7016], ["O", 0.1734, 0.9236, 0.6733], ["O", 0.0347, 0.033, 0.9585], ["O", 0.175, 0.3354, 0.9627], ["O", 0.2453, 0.0894, 0.8315], ["O", 0.6605, 0.3044, 0.6179], ["Al", 0.5046, 0.4916, 0.8902], ["Sn", 0.8228, 0.9172, 0.6545], ["Sn", 0.9683, 0.6707, 0.6375], ["O", 0.1805, 0.3439, 0.6192], ["O", 0.2143, 0.292, 0.8637], ["O", 0.3617, 0.9009, 0.8038], ["O", 0.8347, 0.3541, 0.9221], ["Al", 0.1995, 0.2795, 0.8995], ["N", 0.331, 0.6706, 0.9593], ["O", 0.4723, 0.5158, 0.9611], ["N", 0.718, 0.5973, 0.7995], ["O", 0.8452, 0.2079, 0.6176], ["Sn", 0.1695, 0.4455, 0.7922], ["O", 0.398, 0.5758, 0.7231], ["N", 0.4859, 0.4847, 0.6218], ["O", 0.1217, 0.6462, 0.655], ["O", 0.3481, 0.4423, 0.9108], ["Al", 0.1717, 0.9915, 0.6396], ["Sn", 0.7718, 0.567, 0.7076], ["O", 0.6518, 0.1153, 0.7269], ["N", 0.6131, 0.8025, 0.8193], ["N", 0.2422, 0.6701, 0.7706], ["N", 0.0122, 0.0208, 0.6249], ["O", 0.1172, 0.2428, 0.8081], ["O", 0.5234, 0.01, 0.9647], ["N", 0.859, 0.4146, 0.7618], ["O", 0.6843, 0.206, 0.8674], ["N", 0.9899, 0.706, 0.792], ["Sn", 0.2211, 0.5643, 0.7338], ["O", 0.5301, 0.2624, 0.8281], ["O", 0.3648, 0.7279, 0.616], ["N", 0.8255, 0.7863, 0.8606], ["O", 0.5672, 0.8765, 0.7627], ["O", 0.9542, 0.5051, 0.6134], ["Sn", 0.3504, 0.1555, 0.8675], ["Sn", 0.8395, 0.6559, 0.8897], ["Sn", 0.1813, 0.8188, 0.7762], ["Sn", 0.7051, 0.1769, 0.9443], ["O", 0.3905, 0.1608, 0.7246], ["O", 0.3081, 0.5446, 0.6641], ["Al", 0.8369, 0.3634, 0.6352], ["Sn", 0.0015, 0.212, 0.6397], ["Sn", 0.4756, 0.2855, 0.6891], ["O", 0.403, 0.8793, 0.6573], ["O", 0.8079, 0.6509, 0.6133], ["N", 0.2407, 0.0493, 0.7789], ["Al", 0.6618, 0.3395, 0.8552], ["O", 0.126, 0.8807, 0.9052], ["N", 0.3719, 0.5608, 0.8014], ["O", 0.313, 0.7943, 0.9134], ["O", 0.1269, 0.7018, 0.8633], ["O", 0.5351, 0.0165, 0.6153], ["O", 0.1524, 0.6463, 0.7045], ["Al", 0.6515, 0.0555, 0.7619], ["N", 0.0178, 0.213, 0.9118], ["O", 0.2558, 0.1576, 0.9046], ["Al", 0.302, 0.4926, 0.9439], ["Sn", 0.6613, 0.5586, 0.6443], ["N", 0.8569, 0.1633, 0.9638], ["Al", 0.3265, 0.4234, 0.642], ["Al", 0.2257, 0.058, 0.7408], ["O", 0.3361, 0.1464, 0.9607], ["Al", 0.5737, 0.0366, 0.8785], ["N", 0.6328, 0.0224, 0.9153], ["Al", 0.016, 0.184, 0.9493], ["Al", 0.1262, 0.5156, 0.6757], ["Al", 0.2628, 0.7754, 0.637], ["Al", 0.8343, 0.4923, 0.9458], ["O", 0.1677, 0.8393, 0.9611], ["O", 0.6329, 0.3646, 0.7208], ["N", 0.1477, 0.8346, 0.6192], ["N", 0.309, 0.3173, 0.6775], ["O", 0.9898, 0.5383, 0.9658], ["Sn", 0.1887, 0.0092, 0.937], ["O", 0.6454, 0.7979, 0.9586], ["O", 0.5198, 0.3479, 0.8764], ["Sn", 0.82, 0.9937, 0.8991], ["N", 0.5493, 0.1727, 0.6696], ["Sn", 0.8002, 0.9862, 0.8114], ["Sn", 0.1173, 0.2213, 0.7003], ["Sn", 0.5458, 0.578, 0.8156], ["Al", 0.5127, 0.1471, 0.6327], ["Al", 0.6429, 0.636, 0.9471], ["N", 0.6589, 0.6009, 0.9111], ["O", 0.1182, 0.123, 0.7326], ["O", 0.1442, 0.4961, 0.9245], ["Al", 0.1254, 0.0794, 0.8044], ["O", 0.0554, 0.4463, 0.8245], ["N", 0.6432, 0.9104, 0.6671], ["Al", 0.5328, 0.8682, 0.6348], ["O", 0.0083, 0.3961, 0.8735], ["O", 0.3872, 0.9045, 0.7127], ["O", 0.5232, 0.5909, 0.8591], ["O", 0.3408, 0.126, 0.6222], ["O", 0.1206, 0.4028, 0.7031], ["Sn", 0.4131, 0.1048, 0.8038], ["Al", 0.0104, 0.5322, 0.8536], ["O", 0.7764, 0.6112, 0.963], ["O", 0.8791, 0.093, 0.8482], ["Al", 0.9894, 0.3654, 0.9091]]}, "definitions": "The barrier for holes is the channel's valence edge less the insulator's, and that for electrons is the insulator's conduction edge less the channel's. By our own rule, the glass's valence edge passes over one filled level for every 20 anions, which in oxides usually puts it 0.2 to 0.7 eV under the highest, and with nitrogen can put it further. Its conduction edge passes over up to as many empty levels that are spread over fewer than ten atoms.", "notes_on_the_results": {"known_limit": "Against 12 measured cases on GaN and SiC, ten of this method's conduction edges were within about 0.8 eV, as often high as low. MgO's was about 3 eV too low, and that of an oxide of Al and Ti 1.5 eV too high. So a change in the barrier for electrons between insulators was no better than predicting none. "}, "run_times": ["r²SCAN and HSE06 on the channel's crystal (4 atoms): 11 s on 16 vCPUs (Intel Xeon).", "melt, quench and vibrations of the glass with PET-MAD, 6 runs (121 atoms): 2,800 to 3,407 s each on 4 vCPUs (AMD EPYC).", "r²SCAN relaxation of the glass in the DFT code, 6 runs (121 atoms): 227 to 427 s each on 16 vCPUs (AMD EPYC).", "levels of the glass in the DFT code, once with HSE06 and twice with dielectric-dependent PBE0, 6 runs (121 atoms): 263 to 874 s each on 16 vCPUs (AMD EPYC, Intel Xeon).", "melt and quench of the insulator on the channel with PET-MAD, 10 runs (302 atoms): 871 to 1,861 s each on 16 vCPUs (AMD EPYC, Intel Xeon).", "r²SCAN relaxation of the stack in the DFT code, 10 runs (392 atoms): 388 to 1,066 s each on 16 vCPUs (AMD EPYC, Intel Xeon)."]}